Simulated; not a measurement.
{"formula": "La2Ni4Si3P", "space_group": "P4mm", "property": "relaxed structure and formation energy", "method": {"name": "r²SCAN", "program": "dft", "known_error": "On alloys and other crystals with few anions or none in our tests, it missed measured formation enthalpies by 0.05 eV per atom and volumes by 1.5% on average. Its competing phases and elements may have used any of our builds. Put on one zero, their energies agreed within 0.13 meV per atom in nine of ten, but about one magnetic run in fifty ended in another state."}, "notes": ["A learned potential took the relaxation's first steps, and DFT finished it. No distortion of lower symmetry was looked for, except any that an order of spins or orbitals brings, so the crystal may be unstable against one.", "The hull is built from a list of measured and predicted phases of these elements, in the same method. Most of those were relaxed by a learned potential and then loosely by DFT, which in a few left the potential's cell as it was.", "In our tests the cohesive energies of 22 transition metals missed by 0.4 eV per atom on average, and a compound carries its elements' errors in proportion.", "The states at the Fermi level are averaged over about 0.1 eV.", "A label such as La1 counts that element's sites, in the structure's order.", "Our list of phases has no other structure of this formula, so none was compared."], "structure": {"cell": {"a": 4.073, "c": 9.659}, "sites": [["La", "1a", 0, 0, 0], ["La", "1b", 0.5, 0.5, 0.4937], ["Ni", "2c", 0.5, 0, 0.2425], ["Ni", "2c", 0.5, 0, 0.7483], ["Si", "1a", 0, 0, 0.3634], ["Si", "1a", 0, 0, 0.6305], ["Si", "1b", 0.5, 0.5, 0.8598], ["P", "1b", 0.5, 0.5, 0.1289]], "relaxed_in": "r²SCAN", "before_relaxation": {"source": "a calculated one, made by putting other elements into a structure from the Materials Project or the Crystallography Open Database and relaxing it with the learned potential PET-OMat", "space_group": "P4mm", "cell": {"a": 4.072, "c": 9.675}, "sites": [["La", "1a", 0, 0, 0], ["La", "1b", 0.5, 0.5, 0.4938], ["Ni", "2c", 0.5, 0, 0.2425], ["Ni", "2c", 0.5, 0, 0.7485], ["Si", "1a", 0, 0, 0.366], ["Si", "1a", 0, 0, 0.6274], ["Si", "1b", 0.5, 0.5, 0.8647], ["P", "1b", 0.5, 0.5, 0.1268]]}}, "values": {"formation_energy_eV_per_atom": -0.86, "energy_above_hull_meV_per_atom": 67, "cohesive_energy_eV_per_atom": 5.25, "band_gap_eV": 0.0, "states_at_fermi_level_per_eV_per_atom": 0.59, "unenhanced_sommerfeld_coefficient_mJ_per_K2_per_mol_of_atoms": 1.38, "density_g_per_cm3": 6.51, "volume_Å3_per_atom": 16.02, "magnetic_order": "none", "dimensions_of_bonding": 3, "is_polar": true, "nearest_neighbours_Å": {"Ni–Si": 2.3, "Ni–P": 2.31, "La–Ni": 3.1, "La–Si": 3.14}, "neighbours": {"La1": "8 Ni (4 at 3.10 and 4 at 3.17 Å), 4 P at 3.14 Å and 4 Si at 3.18 Å [2 more Si at 3.51 to 3.57 Å]", "La2": "8 Si (4 at 3.14 and 4 at 3.17 Å) and 8 Ni (4 at 3.17 and 4 at 3.19 Å) [1 more Si at 3.54 Å]", "Ni1": "2 P at 2.31 Å, 2 Si at 2.35 Å, 4 Ni at 2.88 Å and 4 La (2 at 3.10 and 2 at 3.17 Å)", "Ni2": "4 Si (2 at 2.30 and 2 at 2.33 Å), 4 Ni at 2.88 Å and 4 La (2 at 3.17 and 2 at 3.19 Å)", "Si1 and Si2": "4 Ni at 2.33 to 2.35 Å, 1 Si at 2.58 Å and 4 La at 3.14 to 3.17 Å [1 more La at 3.51 to 3.57 Å]", "Si3": "4 Ni at 2.30 Å, 1 P at 2.60 Å and 4 La at 3.18 Å [1 more La at 3.54 Å]", "P": "4 Ni at 2.31 Å, 1 Si at 2.60 Å and 4 La at 3.14 Å"}, "lowest_mixture_of_other_formulas": [{"formula": "LaNi5Si3", "space_group": "Cmcm", "share_of_atoms": 0.6, "formation_energy_eV_per_atom": -0.698, "structure_is_from": "Alexandria"}, {"formula": "LaP", "space_group": "Fm-3m", "share_of_atoms": 0.2, "formation_energy_eV_per_atom": -1.823, "structure_is_from": "the Materials Project"}, {"formula": "La2Ni3Si5", "space_group": "Ibam", "share_of_atoms": 0.167, "formation_energy_eV_per_atom": -0.765, "structure_is_by_analogy": true}, {"formula": "NiSi", "space_group": "Pnma", "share_of_atoms": 0.033, "formation_energy_eV_per_atom": -0.475, "structure_is_from": "the Materials Project"}], "energy_above_that_mixture_meV_per_atom": 67}, "notes_on_the_results": {"notes": ["Through its 4 P, La1 shares edges with 4 La, and corners with 4 La (La–P–La 133°). That count leaves out Ni and Si.", "The formation energy is relative to double hcp La, ferromagnetic fcc Ni, diamond Si and black P (measured enthalpies usually start from red P or else from white P, which lies higher).", "No lower state came from starting with parallel or opposed spins. The first, coarse run had moments, which died in the relaxation."]}, "run_times": {"relaxation_and_ground_state": ["The learned potential PET-OMat, first guess at the structure, which DFT may not use (10 atoms): 10 s on 4 vCPUs (AMD EPYC).", "r²SCAN single point, 11 runs (10 atoms): from 10 s (196 k-points, light settings) to 28 s (196 k-points, spin-polarised, light settings) on 4 vCPUs (AMD EPYC), summing to 3.9 min.", "r²SCAN relaxation, 2 runs (10 atoms, 256 k-points, spin-polarised, 5 steps): 16 to 23 s each on 16 vCPUs.", "r²SCAN single point with band energies (10 atoms, 294 k-points, bands at 148 k-points): 11 s on 16 vCPUs (AMD EPYC).", "Together these used 30 vCPU-minutes."]}}